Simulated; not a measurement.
{"formula": "AlSiSe3", "space_group": "P-31m", "property": "point defect", "of": {"defect": "O on Se's site"}, "method": {"name": "r²SCAN+rVV10 supercell at one k-point, searched from several starting structures in PBEsol, corrected for its size, and set against HSE06's band edges", "program": "VASP 6.6.1, with our DFT code for the band edges and the permittivity, and pydefect 0.10.1 for the correction"}, "notes": ["Charges from +2 to −4 were calculated, in a supercell of 60 atoms whose images lie 10.9 Å apart. There, at one mean-value k-point, away from Γ, VASP relaxed 26 defect structures with PBEsol, and then, with r²SCAN+rVV10, the best at each charge that the defect held. A relaxation stops, often at its first step in the second functional, once it is predicted to gain under 4 meV more in the first or 8 meV in the second, and that gain is counted. One that runs out of steps may have up to 50 meV left. The size correction (after Kumagai and Oba) uses a static permittivity of 5.2 to 13.8 by axis.", "An electron that might trap itself beside it wasn't sought. Only the nearest neighbours are listed, so longer bonds may be left out.", "The remaining notes are on the crystal's structure and ground state.", "The gap in r²SCAN+rVV10 is typically 20 to 30% too narrow, by our tests."], "caution": "Some of these results are doubtful; see the notes after them.", "structure": {"cell": {"a": 6.278, "c": 6.681}, "sites": [["Al", "2c", "1/3", "2/3", 0], ["Si", "2e", 0, 0, 0.1672], ["Se", "6k", 0.3541, 0, 0.2447]], "relaxed_in": "r²SCAN+rVV10", "starting_structure": "a calculated one, made by putting other elements into a structure from the Materials Project or the Crystallography Open Database and relaxing it with the learned potential PET-OMat"}, "values": {"stable_charges": null, "transition_levels": null, "formation_energy_with_fermi_level_at_valence_band_top_eV": null, "formation_energy_with_fermi_level_in_mid_gap_eV": null}, "ground_state": {"method": "r²SCAN+rVV10", "program": "our DFT code", "energy_above_hull_meV_per_atom": 1, "magnetic_order": "none"}, "notes_on_the_results": {"notes": ["The band edges are HSE06's, by our DFT code, 2.5 eV apart. Aligned by the mean electrostatic potential, HSE06's valence-band top lies 0.29 eV below r²SCAN+rVV10's, and its conduction-band bottom 0.12 eV above r²SCAN+rVV10's, whose gap is 2.10 eV with the supercell's settings. Unless it is said below, a deep level stays put while those edges move, so its depth changes by that edge's shift.", "The defect's levels aren't settled, since at a charge of −4 the whole cell rearranged. Started from the same rearrangement, the perfect supercell gains nothing that matters in PBEsol, so the rearrangement is the defect's own, and reaches too far for this cell.", "The study goes on without counting those runs of the defect, so none of the numbers below is settled. That leaves no calculated state at a charge of −4, though one there may be stable. It may lie far lower, so any formation energy below may be far too high, and any charge beyond those that were calculated is a guess. As the Fermi level rises through the gap, the defect's charge goes from 0 to −2. (0/−2) lies 1.83 eV above the valence-band top and 0.68 eV below the conduction-band bottom. It takes more than one electron at once (negative U), and there the charge −1 lies 0.49 eV higher.", "At a charge of 0, it has 1 Si at 1.65 Å and 1 Al at 1.85 Å, where Se had 1 Si at 2.28 Å and 2 Al at 2.61 Å (of which 1 Al is now 3.10 Å away), and lies 0.7 Å off the site. At a charge of −2, it has 1 Si at 1.78 Å and 2 Al at 1.89 Å, where Se had 1 Si at 2.28 Å and 2 Al at 2.61 Å (of which 1 Si is now 3.21 Å away), and lies 1.1 Å off the site, and 2 Si atoms have moved 1.1 to 1.4 Å off their sites.", "Formation energy, not settled: 1.85 eV with the Fermi level in mid-gap (1.85 eV at the valence-band top and 0.50 eV at the conduction-band bottom), under the conditions of growth that favour the defect most, with chemical potentials, counted from the elements at 0 K, of −4.71 eV for O and −0.76 eV for Se, in equilibrium with solid Al₂Se₃ (structure by analogy) and solid Al₂O₃ from the Materials Project. These energies put the crystal 1 meV per atom above its competing phases of other formulas, which is within the functional's error, so it is taken as level with them, which narrows the chemical potentials' range or fixes them.", "At a charge of −2 the defect can capture a hole from the valence-band top, which frees 1.34 eV. Its luminescence isn't settled, since its levels aren't, so these numbers are only for information. The atoms then move, by 14.5 amu^½ Å in mass-weighted distance, and give 0.62 eV to phonons, so the emission peaks at 0.72 eV. By the forces that set off that motion, the phonons' mean energy is 16 meV, and so the Huang–Rhys factor is 38. That makes the band 0.24 eV wide at half its height in the cold, and 0.43 eV at 300 K. The two states' parabolas cross 0.21 eV up, which is the classical barrier to capture without light. Any error in HSE06's gap passes into these energies. This capture is at the level (−1/−2), 1.34 eV above the valence-band top and 1.17 eV below the conduction-band bottom. That isn't among the levels above, since the state at a charge of −1 misses being stable by 0.49 eV where it comes nearest. In that state, with one unpaired electron and 39% of the atoms' spin on one Si, it has 1 Si at 1.83 Å and 2 Al at 1.94 Å, where Se had 1 Si at 2.28 Å and 2 Al at 2.61 Å, and lies 0.8 Å off the site.", "At a charge of −4 at least one starting structure didn't settle, or rearranged the whole cell, and is left out.", "These further numbers aren't settled. A state at a charge of −4 isn't counted, since the whole cell rearranged. If it is counted, then by r²SCAN+rVV10's own states, at 0, −1, −2, −3 and −4, the uncounted state at a charge of −4 misses being stable by 0.12 eV."], "on_the_method": {"known_error": "This sort of defect wasn't checked systematically, but donors' levels deeper than 0.1 eV were 0.4 eV from measured ones on average, and anion vacancies' 0.6 eV; formation energies were 0.5 eV off for Schottky and Frenkel pairs, nearly all in halides, and a like calculation of neutral oxygen vacancies was 0.8 eV off."}}, "run_times": {"this_property": ["Our DFT code, r²SCAN single point, 2 runs (10 atoms): 6 s (4×4×4 k-mesh) and 8 s (192 k-points) on 4 vCPUs.", "Our DFT code, r²SCAN single point with band energies, 3 runs (10 atoms, 4×4×4 k-mesh): from 7 s (bands at 36 k-points) to 23 s (bands at 54 k-points) on 4 vCPUs, summing to 46 s.", "Our DFT code, HSE06 single point with band energies (10 atoms, 4×4×4 k-mesh, bands at 3 k-points): 48 s on 16 vCPUs (AMD EPYC).", "Our DFT code, r²SCAN single point with band energies (10 atoms, 96 k-points, bands at 4 k-points): 12 s on 4 vCPUs (Intel Xeon).", "Our DFT code, r²SCAN DFPT Γ-point phonons, permittivity and Born charges with their ground state (10 atoms, 81 k-points, 375-point k-mesh for the density and further k-points of its own for the field's response): 44 s on 16 vCPUs (AMD EPYC).", "pydefect, finite-size charge corrections, 28 runs: 2 s each on 4 vCPUs (Intel Xeon), summing to 56 s.", "Its runs, timed or not, include those on the perfect crystal, and any on an element, but not those behind its hull of competing phases."]}}